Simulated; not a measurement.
{"formula": "ZnAl2TeSe3", "space_group": "P1", "property": "lattice thermal conductivity", "of": {"temperature_K": 300}, "method": {"name": "the phonons' Boltzmann equation with three-phonon, four-phonon and isotope scattering, and wave-like tunnelling between branches, on forces from r²SCAN+rVV10", "program": "The DFT code, phono3py 4.13 and FourPhonon 1.3, with our own scripts for the force constants", "known_error": "In our test of r²SCAN near 300 K on 44 crystals that are bonded in three dimensions, it lay typically 13% above single crystals' measured values and 50% above polycrystals', and one in ten was off by a factor of 2."}, "notes": ["Te and Se are ordered here on sites with like surroundings, over which a real sample may mix them at random. The conductivity is the ordered model's. Scattering by disorder is left out, so the disordered alloy's may be several times lower, above all where it mixes unlike masses.", "The conductivity is a mean over directions, for the perfect lattice as it is at 0 K, whether or not that survives to this temperature.", "The force constants were fitted to the forces in 296 randomly displaced supercells, with Born charges found by perturbation theory with r²SCAN.", "The strongest bonds set the cubic forces' share, which says little of a loosely held atom.", "The carriers' medians are weighted by the heat that each mode carries, and that of the free path needn't be the product of the other two. These medians follow whichever modes still carry the heat, so more scattering can raise them.", "Branches are counted from the lowest at each wavevector.", "The phonons' mesh has 1,573 wavevectors, and a listed mode's share of the heat is that of all its equivalent wavevectors together. The modes nearest Γ also stand for the longer waves that the mesh misses, so their shares, and those of the lowest frequencies, depend on the mesh.", "Tunnelling between branches is in the conductivity, and is left out of the shares of the heat and of the medians.", "The grains' walls are taken to scatter every phonon. The values by axis within one grain include tunnelling.", "An element's sites are numbered in the order in which the structure lists them.", "Wavevectors q are in the reciprocal axes of the conventional cell.", "The values leave out spin–orbit coupling.", "The remaining notes are on the crystal's structure and ground state.", "The gap in r²SCAN+rVV10 is typically 20 to 30% too narrow, by our tests."], "structure": {"cell": {"a": 5.656, "b": 5.677, "c": 6.763, "alpha": 113.44, "beta": 113.76, "gamma": 91.06}, "sites": [["Zn", "1a", 0, 0, 0], ["Al", "1a", 0.2241, 0.7376, 0.4853], ["Al", "1a", 0.4845, 0.5175, 0.0025], ["Te", "1a", 0.618, 0.1393, 0.7199], ["Se", "1a", 0.1069, 0.6142, 0.7402], ["Se", "1a", 0.377, 0.3851, 0.2583], ["Se", "1a", 0.8605, 0.882, 0.2575]], "relaxed_in": "r²SCAN+rVV10", "starting_structure": "a calculated one from the Open Quantum Materials Database"}, "values": {"conductivity_W_per_m_K": 8.4, "conductivity_by_axis_W_per_m_K": {"a": 7.9, "b": 7.9, "c": 9.4}, "principal_conductivities_W_per_m_K": [7.6, 7.9, 9.7], "isotopically_pure_conductivity_W_per_m_K": 8.7, "conductivity_in_100_nm_grains_W_per_m_K": 4.1, "conductivity_by_axis_within_one_100_nm_grain_W_per_m_K": {"a": 3.9, "b": 3.9, "c": 4.5}, "frequency_below_which_heat_is_carried_in_100_nm_grains_cm-1": {"50%": 51, "90%": 102}, "percent_of_heat_by_the_lowest_three_branches_in_100_nm_grains": 78, "lattice_thermal_diffusivity_mm2_per_s": 5.6, "isochoric_heat_capacity_MJ_per_m3_K": 1.49, "heat_carriers": {"median_free_path_nm": 110, "median_speed_km_per_s": 2.3, "median_lifetime_ps": 44, "percent_of_heat_capacity_that_carries_half_the_heat": 1.2}, "frequency_below_which_heat_is_carried_cm-1": {"50%": 41, "90%": 76}, "percent_of_heat_by_frequency_cm-1": {"0 to 20": 14, "20 to 40": 35, "40 to 60": 33, "60 to 80": 9, "80 to 100": 4, "100 to 120": 2, "over 120": 3}, "percent_of_heat_by_branch": {"1": 37, "2": 30, "3": 22, "4": 2, "5": 2, "6": 2, "7 to 21": 6}, "modes_that_carry_the_most_heat": [{"branch": 1, "at": "q = (1/13, 0, 0)", "equivalent_wavevectors": 2, "frequency_cm-1": 10, "speed_km_per_s": 3.0, "lifetime_ps": 310, "percent_of_heat": 1.6}, {"branch": 1, "at": "q = (0, 1/11, 0)", "equivalent_wavevectors": 2, "frequency_cm-1": 13, "speed_km_per_s": 2.9, "lifetime_ps": 250, "percent_of_heat": 1.4}, {"branch": 3, "at": "q = (1/13, 0, 0)", "equivalent_wavevectors": 2, "frequency_cm-1": 20, "speed_km_per_s": 4.0, "lifetime_ps": 140, "percent_of_heat": 1.4}, {"branch": 3, "at": "q = (0, 1/11, 0)", "equivalent_wavevectors": 2, "frequency_cm-1": 23, "speed_km_per_s": 3.9, "lifetime_ps": 120, "percent_of_heat": 1.3}, {"branch": 3, "at": "q = (0, 0, 1/11)", "equivalent_wavevectors": 2, "frequency_cm-1": 21, "speed_km_per_s": 3.9, "lifetime_ps": 130, "percent_of_heat": 1.2}, {"branch": 1, "at": "q = (0, 1/11, −1/11)", "equivalent_wavevectors": 2, "frequency_cm-1": 12, "speed_km_per_s": 2.5, "lifetime_ps": 280, "percent_of_heat": 1.2}, {"branch": 1, "at": "q = (0, 0, 1/11)", "equivalent_wavevectors": 2, "frequency_cm-1": 14, "speed_km_per_s": 2.8, "lifetime_ps": 230, "percent_of_heat": 1.1}, {"branch": 3, "at": "q = (1/13, 0, −1/11)", "equivalent_wavevectors": 2, "frequency_cm-1": 25, "speed_km_per_s": 4.4, "lifetime_ps": 90, "percent_of_heat": 1.1}], "heat_capacity_weighted_anharmonic_linewidth_percent_of_frequency": 0.75, "cubic_forces_at_classical_thermal_displacements_percent_of_harmonic": 18, "four_phonon_percent_of_heat_carrying_phonons_scattering": 7, "tunnelling_percent_of_conductivity": 1}, "ground_state": {"method": "r²SCAN+rVV10", "program": "dft", "energy_above_hull_meV_per_atom": 14, "magnetic_order": "none"}, "notes_on_the_results": {"notes": ["The direction of the lowest principal value lies 11° from the normal to b and c.", "The conductivity would be 9% higher without four-phonon scattering, and 1% lower in the relaxation-time approximation.", "Our own correction for the longest sound waves, which phono3py's mesh samples poorly, gives 10% of the conductivity.", "By the fitted force constants, the lowest optical mode at Γ is 75 cm⁻¹, with 37% of its kinetic energy on Se (18% on Se1 and 11% on Se3), 33% on Te and 26% on Zn; and the lowest mode of the waves that double the cell, at q = (0, 1/2, 1/2), is 48 cm⁻¹, with 41% of its kinetic energy on Se (21% on Se2 and 15% on Se3), 34% on Te, 13% on Zn and 11% on Al. A mode can be low because its atoms are heavy, so these shares needn't show which atom is held most loosely.", "A separate calculation of its harmonic spectrum, by frozen waves, found no imaginary mode at its own wavevectors."]}, "run_times": {"this_property": ["Drawing of randomly displaced supercells: 2 s on 4 vCPUs (AMD EPYC).", "r²SCAN+rVV10 single point, 194 runs: from 7 s (21 atoms, 18 k-points) to 18 s (35 atoms, 12 k-points) on 16 vCPUs, summing to 34 min.", "r²SCAN+rVV10 single point, 106 runs: from 13 s (21 atoms, 9 k-points) to 26 s (28 atoms, 9 k-points) on 4 vCPUs (AMD EPYC), summing to 32 min.", "r²SCAN DFPT permittivity and Born charges with their ground state (7 atoms, 100 k-points, further k-points of its own for the field's response): 61 s on 16 vCPUs (AMD EPYC).", "phono3py and FourPhonon, phonon Boltzmann transport with three-phonon scattering and randomly sampled four-phonon processes, after a fit of force constants to given forces (7 atoms, 1,573 three-phonon q-points): 9.4 min on 16 vCPUs (Intel Xeon).", "Together these used 14 vCPU-hours."]}}